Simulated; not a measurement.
{"formula": "CaLa2Pd4Ga2", "space_group": "C2/m", "property": "orbital make-up of the electronic states", "method": {"name": "r²SCAN, with Löwdin's projections of the states", "program": "our DFT code", "known_error": "In our tests on 61 crystals, our DFT code and VASP agreed within 0.05 eV on a centre and 1 point on a share nine times in ten, but another choice of orbitals often changes a share by 10 to 60% of itself, and typically moves a centre by 0.1 eV, or by 0.3 for an early metal's d and 0.7 for a metal's p."}, "notes": ["Our DFT code projects the states on free atoms' orbitals, made orthogonal by Löwdin's method, and our own script averages over energy, so counts and shares are approximate.", "A shell's centre is the mean energy of the middle 80% of its filled states, over all its element's atoms, and its marks are the means around their 10% and 90% points. Its count includes its share of the bonds, so a formally empty shell has one too.", "Energies are from the Fermi level, and states are counted down to −12 eV, or −17 for La 5d, Ga 4s and Ga 4p. A shell may have gaps between its marks, so its centre is a mean and needn't be a level. Weight in a distant band can pull a mark far out, and the centre too.", "Densities of states are of both spins, and are converged to about 5%, except beside narrow peaks and in dips. Those at the Fermi level are averaged over about 0.1 eV, so beside a steep edge they take in its tail.", "The rest of the states lies in shells that aren't named, such as most elements' outer s, or in no orbital, as between the atoms. Most metals' empty p shells aren't projected on, so their neighbours' counts and shares take in part of that weight.", "The empty d shell of Ca is projected on for the shares, and not for the counts.", "The d shells of Ca and La are wide enough to take in part of the neighbours' states, so their weight in the filled states and at the Fermi level can be too high.", "The f shell of La is empty in the free atom, so its count is mixed in from other states, and its weight in the filled states and at the Fermi level depends much on the projection."], "values": {"filled_shells": {"La 5d": {"electrons_per_atom": 2.1, "centre_eV": -2.28, "lower_mark_eV": -5.1, "upper_mark_eV": -0.3}, "La 4f": {"electrons_per_atom": 0.2, "centre_eV": -2.14, "lower_mark_eV": -4.1, "upper_mark_eV": -0.2}, "Pd 4d": {"electrons_per_atom": 9.3, "centre_eV": -3.35, "lower_mark_eV": -4.5, "upper_mark_eV": -2.1}, "Ga 4s": {"electrons_per_atom": 1.3, "centre_eV": -6.59, "lower_mark_eV": -7.8, "upper_mark_eV": -1.9}, "Ga 4p": {"electrons_per_atom": 2.3, "centre_eV": -2.46, "lower_mark_eV": -4.7, "upper_mark_eV": -0.3}}, "states_at_the_fermi_level_per_eV_per_atom": 0.61, "mean_states_per_eV_per_atom_in_ranges_from_the_fermi_level": {"−1.5 to 0 eV": 0.48, "−0.3 to 0 eV": 0.55, "0 to 0.3 eV": 0.52, "0 to 1.5 eV": 0.68}, "shares_at_the_fermi_level_percent": {"La 5d": 34, "Ga 4p": 26, "Pd 4d": 16, "Ca 3d": 5, "La 4f": 3, "Ga 4s": 2, "the rest": 14}, "states_at_the_fermi_level_per_eV_per_atom_of_its_element": {"Ca 3d": 0.29, "La 5d": 0.92, "La 4f": 0.086, "Pd 4d": 0.22, "Ga 4s": 0.045, "Ga 4p": 0.71}}, "structure": {"cell": {"a": 10.402, "b": 4.4, "c": 8.74, "beta": 98.23}, "sites": [["Ca", "2a", 0, 0, 0], ["La", "4i", 0.3819, 0, 0.6241], ["Pd", "4i", 0.0908, 0, 0.6357], ["Pd", "4i", 0.2708, 0, 0.9119], ["Ga", "4i", 0.3131, 0, 0.2124]], "relaxed_in": "r²SCAN", "starting_structure": "a calculated one from the Open Quantum Materials Database"}, "ground_state": {"method": "r²SCAN", "program": "our DFT code", "energy_above_hull_meV_per_atom": 51, "magnetic_order": "none"}, "notes_on_the_results": {"notes": ["Within 1.5 eV of the Fermi level the density of states, per eV and atom and averaged over about 0.1 eV, is highest (1.01) at the upper end of that range. Within 1.5 eV of the Fermi level it is lowest (0.39) at −1.25 eV."]}, "run_times": {"this_property": ["Our DFT code, r²SCAN single point with density of states, 2 runs (9 atoms, 324 k-points, 2,048-point k-mesh for the density of states): 28 to 30 s each on 16 vCPUs (AMD EPYC).", "Of these, the runs added for the analysis of the shells (methods run: r²SCAN) used 8.0 vCPU-minutes.", "Of these, the runs added for the analysis of the Fermi level (methods run: r²SCAN) used 7.5 vCPU-minutes.", "A calculation may also rest on runs that weren't added for it."]}}